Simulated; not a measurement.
{"material": "amorphous La₂O₃", "defect": "In in place of La", "method": "These results are calculated by density functional theory, in the hybrid HSE06 unless a key names another functional. The film is modelled by 6 periodic cells, with no surface, which were chosen from 9 for a low energy and a wide gap. First the learned potential PET-MAD-S 1.6 quenched them from the melt at about 400 K/ps, with springs to keep hot anions from pairing. r²SCAN then aged each by keeping whichever of over 100 local disturbances lowered it, and r²SCAN+rVV10 relaxed it to zero stress. Plain r²SCAN then relaxed its atoms once more. Each site is a random La atom of a cell. The film only relaxes about the defect, and isn't melted or annealed with it, so an impurity that was there during growth may be bonded otherwise. Our plane-wave PAW DFT code relaxed each charge at fixed volume and spin, first in r²SCAN (500 eV) from distorted starts and from the neighbouring charges' structures, and then in HSE06 (450 eV) from the best of those, at Γ. Spin–orbit coupling and zero-point motion are left out. Charged cells have Kumagai and Oba's correction, and vertical levels that of Gake et al., both in our own code, with the film's dielectric constants from perturbation theory in r²SCAN, at Γ in one to three of its cells.", "known_error": "In our tests, mostly on vacancies, H and main-group guests in oxides and nitrides, a site's thermodynamic level in HSE06 moved by 0.05 eV in VASP at the same structures (root mean square), by 0.2 in a cell four times as large, and by 0.2 with 60% more starts, which moved a mean of six sites by 0.1. Most hardly moved, and a few by 1 eV or more. Those starts moved HSE06's vertical levels by 0.4 eV, and formation energies in both HSE06 and r²SCAN by 0.2, apart from two sites in Si₃N₄. Where we compared them, HSE06's gaps of such cells lay from about 1.5 eV under measured ones (SiO₂ and AlN) to about 1 over (Nb₂O₅), so whether a level near an edge is in a real film's gap isn't settled.", "check_against_measurements": "In HSE06, eleven vertical levels in amorphous oxides were 0.9 eV from measured absorption, photoemission and detrapping energies (root mean square), which misses our bar of 0.6, though an absorption also has the attraction that these leave out. The error in a change was 1.2 eV, against 2.1 for predicting none. HSE06's thermodynamic levels in two silicate glasses failed against redox potentials in melts: under 80% of pairs were in order, and changes were worse than predicting none. A melt compensates each charge and these cells don't, and the errors follow the defect's charge, by about 1 eV for each unit.", "definitions": "A level is the Fermi level at which two relaxed charges are equal in energy, whatever barrier lies between them. A vertical level keeps the atoms of its first charge, and has no attraction between electron and hole. Each method's edges are its own highest filled and lowest empty levels of the same cell with nothing added. They can be tail states, and they and the film's own traps can lie on the miscoordinated atoms that a fast quench leaves. U is the level at which a charge gains an electron less that at which it loses one. It is given only at sites where every carrier is on or beside the defect, and the spin on the In changes in both steps with no bond between anions made or broken, so its mean needn't be the difference of the mean levels. A carrier counts as spread if under about half of it lies in a sphere of 15 atoms' volume. So small a cell can't hold a shallow, hydrogen-like state. A state with no unpaired electron is spin-restricted. Each method has its own state of each charge, which is the lowest that it found, except that one with a spread carrier has to be 0.7 eV lower to count, and one with a carrier trapped elsewhere 0.5 eV. Charges that weren't tried can be lower, as the film itself can trap further carriers. A bond is any contact within 0.45 Å of the covalent radii's sum that no third atom bridges at over 80°. Formation energies have the Fermi level at the method's own valence edge, and exchange atoms with tetragonal In and double hcp La. They leave out what the glass itself gained, where undoing the defect shows a gain. If the In held all the change, its formal valence would be the charge plus 3. An atom's spin or share is that in its Voronoi cell.", "charges_tried": ["+1", "0", "−1", "−2"], "site": "4 of 6", "place_angstrom": [1.14, 10.42, 6.13], "bonds_of_the_La_that_was_there_in_r2scan": "O at 2.28, O at 2.29, O at 2.52, O at 2.53, O at 2.57, O at 2.69 Å", "the_host_cells_atoms_by_number_of_bonds_in_r2scan": {"La": {"5": 1, "6": 29, "7": 12}, "O": {"3": 2, "4": 48, "5": 13}}, "structure_before_relaxing_made_from_the_r2scan_host": {"lattice_angstrom": [[11.757, 0.444, 0.135], [0.454, 12.668, -0.64], [0.139, -0.635, 12.331]], "positions_angstrom": {"La1": [8.71, 5.43, 1.19], "La2": [9.55, 11.95, 7.87], "La3": [7.86, 2.36, 2.75], "La4": [1.95, 3.36, 6.98], "La5": [11.93, 8.4, 2.04], "La6": [4.25, 1.99, 0.21], "La7": [7.84, 1.66, 11.31], "La8": [10.74, 0.7, 5.07], "La9": [5.92, 7.7, 11.26], "La10": [7.96, 8.59, 8.49], "La11": [1.58, 0.22, 9.69], "La12": [5.89, 8.88, 5.01], "La13": [4.77, 3.44, 4.09], "La14": [8.48, 4.96, 9.33], "La15": [11.64, 6.86, 7.69], "La16": [9.58, 9.23, 5.08], "La17": [0.75, 4.05, 10.49], "La18": [1.77, 1.39, 3.23], "La19": [6.97, 2.6, 7.31], "La20": [8.02, 5.66, 5.15], "La21": [7.64, 12.29, 4.85], "La22": [10.27, 7.35, 11.23], "La23": [2.16, 4.77, 1.53], "La24": [5.25, -0.96, 9.1], "La25": [11.74, 10.65, 10.45], "La26": [5.3, 6.48, 2.18], "La27": [3.4, 10.69, 11.77], "La28": [4.45, 4.34, 10.56], "La29": [5.99, 12.09, 1.92], "La30": [3.02, 10.23, 2.89], "La31": [3.41, 8.79, 8.27], "La32": [8.03, 10.83, 11.3], "La33": [2.44, 7.03, 4.78], "La34": [10.4, 11.67, 1.53], "La35": [8.1, 8.89, 1.88], "La36": [10.56, 2.59, 7.92], "La37": [-0.41, 4.47, 4.18], "La38": [3.42, 0.09, 6.18], "La39": [2.16, 7.85, -0.99], "La40": [11.33, 1.46, 12.9], "La41": [5.42, 6.02, 7.64], "O42": [1.22, 5.28, 5.9], "O43": [2.26, 9.37, 10.19], "O44": [12.27, 3.6, 2.28], "O45": [11.42, 0.79, 2.72], "O46": [8.13, 8.54, 11.21], "O47": [9.83, 7.42, 1.35], "O48": [8.14, 11.16, 1.25], "O49": [3.04, 2.19, 5.17], "O50": [7.15, 7.37, 3.6], "O51": [9.23, 4.46, 3.45], "O52": [9.61, 6.99, 8.87], "O53": [2.68, 3.68, -0.59], "O54": [0.21, 11.49, 8.22], "O55": [11.57, 2.82, 5.55], "O56": [4.14, 5.89, 12.44], "O57": [7.67, 10.12, 3.98], "O58": [8.8, 4.18, 7.06], "O59": [11.78, 2.26, 10.63], "O60": [3.45, 11.12, 7.32], "O61": [9.78, 4.99, 11.3], "O62": [6.14, 4.03, 8.84], "O63": [3.19, -0.22, 2.12], "O64": [0.87, 6.11, 3.08], "O65": [4.05, 6.95, 9.64], "O66": [11.14, 9.86, 0.01], "O67": [1.39, 9.01, 4.0], "O68": [4.2, 7.62, 6.37], "O69": [7.09, 7.39, 6.56], "O70": [13.69, 14.31, 7.12], "O71": [5.5, 10.52, 0.1], "O72": [5.76, 9.51, 9.17], "O73": [6.49, 4.34, 2.66], "O74": [6.12, 1.35, 4.09], "O75": [7.22, -0.28, 10.12], "O76": [0.99, 5.61, 12.44], "O77": [6.4, 1.03, 0.96], "O78": [5.87, 2.76, 11.55], "O79": [8.88, 1.02, 6.71], "O80": [3.78, -0.25, 10.81], "O81": [12.29, 7.08, 9.96], "O82": [5.61, 0.5, 7.2], "O83": [6.84, 6.63, 9.42], "O84": [1.34, 8.31, 6.98], "O85": [6.98, 7.05, 0.62], "O86": [3.42, 2.74, 2.22], "O87": [8.81, 0.43, 3.86], "O88": [9.71, -0.54, 12.38], "O89": [10.12, 6.95, 5.48], "O90": [10.69, 11.2, 5.74], "O91": [6.01, 4.39, 5.95], "O92": [0.95, -0.69, 11.87], "O93": [3.63, 5.39, 3.43], "O94": [8.66, 2.35, 9.26], "O95": [4.29, 8.31, 3.43], "O96": [7.96, 10.53, 6.83], "O97": [9.0, 3.03, 0.78], "O98": [5.02, 11.23, 4.12], "O99": [2.27, 9.46, 0.83], "O100": [10.22, 9.7, 2.94], "O101": [9.67, 10.15, 9.38], "O102": [11.62, 4.51, 8.41], "O103": [2.73, 4.11, 9.02], "O104": [1.92, 11.98, 4.32], "In105": [1.14, 10.42, 6.13]}}, "gap_in_hse06_ev": 4.81, "gap_in_r2scan_ev": 3.78, "levels": [{"charges": "+1/0", "above_valence_edge_in_hse06_ev": 0.67, "below_conduction_edge_in_hse06_ev": 4.14, "above_valence_edge_in_r2scan_ev": 0.08, "notes_on_hse06": ["Here a carrier lies mainly on the film's atoms beyond the defect's first neighbours at charge +1, in a trap that the film has anyway or that the defect made."]}, {"charges": "0/−1", "above_valence_edge_in_hse06_ev": 3.22, "below_conduction_edge_in_hse06_ev": 1.6, "above_valence_edge_in_r2scan_ev": 2.4}, {"charges": "−1/−2", "above_valence_edge_in_hse06_ev": 2.8, "below_conduction_edge_in_hse06_ev": 2.01, "above_valence_edge_in_r2scan_ev": 2.08}, {"charges": "0/−2", "above_valence_edge_in_hse06_ev": 3.01, "below_conduction_edge_in_hse06_ev": 1.8, "above_valence_edge_in_r2scan_ev": 2.24}], "vertical_levels": [{"from_charge": "0", "to_charge": "−1", "above_valence_edge_in_hse06_ev": 4.69, "below_conduction_edge_in_hse06_ev": 0.12}, {"from_charge": "−1", "to_charge": "0", "above_valence_edge_in_hse06_ev": 1.62, "below_conduction_edge_in_hse06_ev": 3.19}, {"from_charge": "−1", "to_charge": "−2", "above_valence_edge_in_hse06_ev": 4.07, "below_conduction_edge_in_hse06_ev": 0.74}, {"from_charge": "−2", "to_charge": "−1", "above_valence_edge_in_hse06_ev": 1.62, "below_conduction_edge_in_hse06_ev": 3.19}], "u_by_charge_in_hse06_ev": {"−1": -0.41}, "states_in_hse06": [{"charge": "+1", "unpaired_electrons": 1, "carriers": "some trapped elsewhere in the film", "lowest_of_the_charges_tried_at_fermi_levels": "below 0.67 eV", "formation_energy_in_r2scan_ev": 4.6, "correction_included_in_hse06_ev": -0.02, "bonds_of_the_added_In": "O at 2.04, O at 2.05, O at 2.07, O at 2.08 Å", "atoms_with_most_spin": [{"atom": "O46", "spin": 0.49, "from_the_added_atom_angstrom": 7.8, "bonds": "La at 2.42, La at 2.46, La at 2.54, La at 2.54 Å"}, {"atom": "O85", "spin": 0.47, "from_the_added_atom_angstrom": 8.2, "bonds": "La at 2.46, La at 2.47, La at 2.52, La at 2.55 Å"}], "other_minima": [{"uncorrected_energy_over_this_in_hse06_ev": 0.17, "unpaired_electrons": 1}, {"uncorrected_energy_over_this_in_hse06_ev": 0.38, "unpaired_electrons": 1}], "unpaired_electrons_tried_in_either_method": [1], "starts": {"HSE06": 4, "r²SCAN": 19}, "largest_force_ev_per_angstrom": 0.017, "relaxed_positions_of_atoms_that_moved_over_0.15_angstrom": {"La2": [9.69, 11.87, 7.9], "La3": [8.02, 2.49, 2.95], "La8": [10.85, 0.66, 5.2], "La9": [5.8, 7.83, 11.25], "La11": [1.47, 0.35, 9.83], "La12": [5.74, 9.02, 5.09], "La14": [8.31, 5.05, 9.46], "La19": [6.83, 2.66, 7.4], "La25": [11.74, 10.72, 10.58], "La30": [3.21, 10.12, 2.63], "La31": [3.07, 8.9, 7.99], "La33": [2.47, 6.91, 4.65], "La36": [10.28, 2.78, 7.88], "La38": [3.45, -0.08, 6.23], "La39": [2.19, 7.92, -1.14], "La41": [5.3, 6.12, 7.65], "O43": [2.23, 9.49, 10.08], "O45": [11.47, 0.75, 2.88], "O46": [8.13, 8.32, 11.71], "O54": [0.11, 11.7, 8.54], "O55": [11.58, 2.79, 5.75], "O56": [4.28, 6.03, 12.28], "O59": [11.79, 2.36, 10.86], "O60": [4.38, 10.59, 6.99], "O62": [6.02, 4.15, 8.84], "O65": [4.0, 7.24, 9.44], "O67": [1.45, 8.87, 3.66], "O68": [4.05, 7.57, 6.31], "O70": [14.28, 14.18, 7.26], "O71": [5.23, 10.27, 0.53], "O72": [6.38, 9.8, 9.77], "O75": [7.44, -0.25, 10.07], "O77": [6.23, 0.8, 0.61], "O81": [12.3, 7.2, 9.85], "O83": [6.78, 6.78, 9.41], "O84": [1.17, 8.44, 6.65], "O85": [7.04, 7.14, 0.47], "O87": [8.9, 0.49, 3.98], "O90": [10.81, 11.12, 5.69], "O92": [0.99, -0.64, 12.02], "O93": [3.67, 5.39, 3.27], "O94": [8.47, 2.58, 9.34], "O96": [8.16, 10.44, 6.84], "O98": [4.98, 11.24, 3.93], "O99": [2.22, 9.45, 0.66], "O101": [9.67, 10.04, 9.56], "O104": [1.88, 11.68, 4.5], "In105": [0.97, 10.0, 5.33]}}, {"charge": "0", "unpaired_electrons": 0, "lowest_of_the_charges_tried_at_fermi_levels": "above 0.67 eV and below 3.01 eV", "formation_energy_in_r2scan_ev": 4.68, "bonds_of_the_added_In": "O at 2.04, O at 2.05, O at 2.06, O at 2.08 Å", "unpaired_electrons_tried_in_either_method": [0], "starts": {"HSE06": 3, "r²SCAN": 11}, "largest_force_ev_per_angstrom": 0.027, "relaxed_positions_of_atoms_that_moved_over_0.15_angstrom": {"La2": [9.73, 11.83, 7.87], "La3": [8.02, 2.51, 2.94], "La8": [10.86, 0.65, 5.19], "La11": [1.5, 0.42, 9.86], "La12": [5.76, 9.01, 5.09], "La14": [8.36, 5.05, 9.42], "La16": [9.42, 9.16, 5.05], "La19": [6.83, 2.65, 7.43], "La25": [11.8, 10.76, 10.58], "La27": [3.5, 10.66, 11.66], "La30": [3.23, 10.1, 2.6], "La31": [3.1, 8.88, 7.98], "La33": [2.47, 6.91, 4.64], "La36": [10.29, 2.74, 7.89], "La38": [3.44, -0.1, 6.23], "La39": [2.22, 7.9, -1.15], "O43": [2.26, 9.5, 10.06], "O45": [11.49, 0.73, 2.88], "O46": [8.19, 8.5, 11.56], "O54": [0.13, 11.77, 8.54], "O55": [11.58, 2.78, 5.77], "O56": [4.25, 5.99, 12.3], "O59": [11.77, 2.39, 10.88], "O60": [4.39, 10.57, 6.97], "O62": [6.03, 4.14, 8.87], "O63": [3.22, -0.17, 1.97], "O65": [4.02, 7.22, 9.44], "O67": [1.44, 8.86, 3.63], "O68": [4.06, 7.54, 6.31], "O70": [14.28, 14.19, 7.26], "O71": [5.3, 10.18, 0.61], "O72": [6.3, 9.82, 9.76], "O73": [6.53, 4.39, 2.84], "O75": [7.46, -0.25, 10.01], "O77": [6.23, 0.78, 0.61], "O81": [12.31, 7.19, 9.83], "O84": [1.19, 8.44, 6.63], "O87": [8.91, 0.5, 3.98], "O88": [9.8, -0.49, 12.51], "O90": [10.79, 11.08, 5.64], "O92": [1.06, -0.62, 12.02], "O94": [8.48, 2.59, 9.35], "O96": [8.12, 10.43, 6.81], "O98": [4.95, 11.24, 3.92], "O99": [2.29, 9.47, 0.62], "O101": [9.76, 10.06, 9.49], "O104": [1.86, 11.67, 4.5], "In105": [0.95, 9.97, 5.3]}}, {"charge": "−1", "unpaired_electrons": 1, "carriers": "on or beside the defect", "formation_energy_in_r2scan_ev": 7.08, "correction_included_in_hse06_ev": 0.13, "bonds_of_the_added_In": "O at 2.08, O at 2.13, O at 2.20, O at 2.39 Å", "atoms_with_most_spin": [{"atom": "In105", "spin": 0.45}, {"atom": "O104", "spin": 0.14, "from_the_added_atom_angstrom": 2.4, "bonds": "In at 2.39, La at 2.48, La at 2.57, La at 2.60, La at 2.64 Å"}, {"atom": "O84", "spin": 0.13, "from_the_added_atom_angstrom": 2.2, "bonds": "In at 2.20, La at 2.41, La at 2.45, La at 2.68 Å"}], "unpaired_electrons_tried_in_either_method": [1], "starts": {"HSE06": 1, "r²SCAN": 22}, "largest_force_ev_per_angstrom": 0.042, "relaxed_positions_of_atoms_that_moved_over_0.15_angstrom": {"La2": [9.72, 11.85, 7.87], "La3": [8.02, 2.5, 2.96], "La8": [10.86, 0.62, 5.17], "La11": [1.48, 0.42, 9.87], "La12": [5.78, 8.99, 5.1], "La14": [8.36, 5.04, 9.42], "La19": [6.85, 2.63, 7.41], "La25": [11.78, 10.77, 10.58], "La30": [3.19, 10.13, 2.64], "La31": [3.08, 8.88, 7.93], "La36": [10.31, 2.71, 7.89], "La38": [3.4, -0.16, 6.22], "La39": [2.22, 7.91, -1.16], "O43": [2.24, 9.5, 10.04], "O46": [8.2, 8.48, 11.58], "O49": [3.06, 2.02, 5.15], "O54": [0.07, 11.84, 8.61], "O55": [11.58, 2.76, 5.76], "O56": [4.25, 6.0, 12.29], "O59": [11.79, 2.41, 10.89], "O60": [4.55, 10.49, 6.96], "O63": [3.23, -0.16, 1.94], "O65": [4.0, 7.22, 9.43], "O67": [1.41, 8.94, 3.7], "O68": [4.06, 7.52, 6.32], "O70": [14.26, 14.14, 7.25], "O71": [5.28, 10.21, 0.56], "O72": [6.34, 9.82, 9.76], "O75": [7.46, -0.26, 10.0], "O77": [6.22, 0.78, 0.59], "O84": [1.15, 8.22, 6.65], "O90": [10.93, 11.12, 5.66], "O92": [1.04, -0.62, 12.03], "O94": [8.5, 2.57, 9.36], "O96": [8.22, 10.39, 6.8], "O98": [5.01, 11.24, 3.93], "O99": [2.26, 9.47, 0.64], "O101": [9.76, 10.06, 9.5], "O104": [1.94, 11.9, 4.13], "In105": [1.17, 10.09, 5.48]}}, {"charge": "−2", "unpaired_electrons": 0, "carriers": "on or beside the defect", "lowest_of_the_charges_tried_at_fermi_levels": "above 3.01 eV", "formation_energy_in_r2scan_ev": 9.16, "correction_included_in_hse06_ev": 0.39, "bonds_of_the_added_In": "O at 2.15, O at 2.26, O at 2.29 Å", "other_minima": [{"uncorrected_energy_over_this_in_hse06_ev": 0.16, "unpaired_electrons": 0}], "unpaired_electrons_tried_in_either_method": [0, 2], "starts": {"HSE06": 2, "r²SCAN": 29}, "largest_force_ev_per_angstrom": 0.011, "relaxed_positions_of_atoms_that_moved_over_0.15_angstrom": {"La2": [9.67, 11.85, 7.84], "La3": [8.07, 2.48, 2.99], "La8": [10.94, 0.54, 5.13], "La11": [1.45, 0.36, 9.84], "La12": [5.79, 9.0, 5.14], "La14": [8.37, 4.99, 9.43], "La15": [11.59, 6.73, 7.64], "La30": [3.11, 10.16, 2.73], "La31": [3.12, 8.85, 7.96], "La36": [10.33, 2.68, 7.84], "La38": [3.34, -0.18, 6.19], "La39": [2.2, 7.91, -1.13], "O42": [1.25, 5.14, 5.84], "O43": [2.21, 9.48, 10.03], "O46": [8.21, 8.47, 11.57], "O54": [-0.02, 11.88, 8.62], "O55": [11.58, 2.71, 5.72], "O56": [4.22, 6.0, 12.34], "O59": [11.86, 2.41, 10.9], "O60": [4.64, 10.42, 6.95], "O63": [3.27, -0.05, 1.83], "O65": [4.02, 7.2, 9.5], "O67": [1.36, 8.96, 3.77], "O68": [4.07, 7.48, 6.34], "O70": [14.25, 14.16, 7.25], "O71": [5.28, 10.24, 0.5], "O72": [6.34, 9.79, 9.74], "O73": [6.56, 4.39, 2.81], "O74": [6.23, 1.39, 3.98], "O75": [7.42, -0.26, 9.99], "O77": [6.22, 0.77, 0.56], "O80": [3.7, -0.3, 10.68], "O84": [1.17, 8.08, 6.75], "O87": [8.91, 0.42, 3.99], "O90": [10.89, 11.08, 5.7], "O92": [1.0, -0.65, 12.02], "O94": [8.53, 2.53, 9.35], "O96": [8.19, 10.35, 6.79], "O98": [5.02, 11.25, 3.92], "O102": [11.73, 4.4, 8.39], "O104": [2.06, 12.11, 3.9], "In105": [1.21, 10.1, 5.75]}}]}